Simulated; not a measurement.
{"formula": "BaRuAgP", "space_group": "P4/nmm", "property": "orbital make-up of the electronic states", "method": {"name": "r²SCAN, with Löwdin's projections of the states", "program": "our DFT code", "known_error": "In our tests on 61 crystals, our DFT code and VASP agreed within 0.05 eV on a centre and 1 point on a share nine times in ten, but another choice of orbitals often changes a share by 10 to 60% of itself, and typically moves a centre by 0.1 eV, or by 0.3 for an early metal's d and 0.7 for a metal's p."}, "notes": ["Our DFT code projects the states on free atoms' orbitals, made orthogonal by Löwdin's method, and our own script averages over energy, so counts and shares are approximate.", "A shell's centre is the mean energy of the middle 80% of its filled states, over all its element's atoms, and its marks are the means around their 10% and 90% points. Its count includes its share of the bonds, so a formally empty shell has one too.", "Energies are from the Fermi level, and states are counted down to −12 eV, or −17 for Ba 5p and P 3p. A shell may have gaps between its marks, so its centre is a mean and needn't be a level. Weight in a distant band can pull a mark far out, and the centre too.", "Densities of states are of both spins, and are converged to about 5%, except beside narrow peaks and in dips. Those at the Fermi level are averaged over about 0.1 eV, so beside a steep edge they take in its tail.", "The rest of the states lies in shells that aren't named, such as most elements' outer s, or in no orbital, as between the atoms. Most metals' empty p shells aren't projected on, so their neighbours' counts and shares take in part of that weight.", "The empty d shell of Ba is projected on for the shares, and not for the counts.", "The d shell of Ba is wide enough to take in part of the neighbours' states, so its weight at the Fermi level can be too high.", "These states are calculated without spin–orbit coupling, which would split Ba 5p."], "structure": {"origin_choice": 2, "cell": {"a": 4.024, "c": 11.592}, "sites": [["Ba", "2c", 0.25, 0.25, 0.251], ["Ru", "2a", 0.75, 0.25, 0], ["Ag", "2b", 0.75, 0.25, 0.5], ["P", "2c", 0.25, 0.25, 0.9005]], "relaxed_in": "r²SCAN", "starting_structure": "a calculated one from the Alexandria database"}, "values": {"filled_shells": {"Ba 5p": {"electrons_per_atom": 6.0, "centre_eV": -14.2, "lower_mark_eV": -14.6, "upper_mark_eV": -13.6}, "Ru 4d": {"electrons_per_atom": 7.6, "centre_eV": -2.93, "lower_mark_eV": -6.0, "upper_mark_eV": -0.9}, "Ag 4d": {"electrons_per_atom": 9.9, "centre_eV": -4.78, "lower_mark_eV": -5.6, "upper_mark_eV": -4.0}, "P 3p": {"electrons_per_atom": 3.8, "centre_eV": -4.36, "lower_mark_eV": -6.0, "upper_mark_eV": -1.6}}, "states_at_the_fermi_level_per_eV_per_atom": 0.46, "mean_states_per_eV_per_atom_in_ranges_from_the_fermi_level": {"−1.5 to 0 eV": 0.55, "−0.3 to 0 eV": 0.4, "0 to 0.3 eV": 0.4, "0 to 1.5 eV": 0.47}, "shares_at_the_fermi_level_percent": {"Ba 5d": 32, "Ru 4d": 23, "P 3p": 10, "Ag 4d": 1, "the rest": 34}, "states_at_the_fermi_level_per_eV_per_atom_of_its_element": {"Ba 5d": 0.59, "Ru 4d": 0.43, "Ag 4d": 0.025, "P 3p": 0.18}}, "ground_state": {"method": "r²SCAN", "program": "our DFT code", "energy_above_hull_meV_per_atom": 51, "magnetic_order": "none"}, "notes_on_the_results": {"notes": ["Within 1.5 eV of the Fermi level the density of states, per eV and atom and averaged over about 0.1 eV, is highest (0.82) at the lower end of that range. Within 1.5 eV of the Fermi level it is lowest (0.27) at −0.40 eV."]}, "run_times": {"this_property": ["Our DFT code, r²SCAN single point with density of states, 2 runs (8 atoms, 243 k-points, 1,536-point k-mesh for the density of states): 13 s each on 16 vCPUs (AMD EPYC).", "Of these, the runs added for the analysis of the shells (methods run: r²SCAN) used 3.5 vCPU-minutes.", "Of these, the runs added for the analysis of the Fermi level (methods run: r²SCAN) used 3.5 vCPU-minutes.", "A calculation may also rest on runs that weren't added for it."]}}